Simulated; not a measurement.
{"formula": "BaSnO3", "space_group": "Pm-3m", "property": "barrier to an ion's migration", "of": {"ion": "Ba", "charge": 2, "mechanism": "interstitial", "path": "the easiest that leads in all three directions"}, "method": {"name": "r²SCAN in a supercell, on paths from nudged elastic bands in the learned potential PET-MAD", "program": "The DFT code, with UPET 0.3.1 and ASE 3.30 for the paths", "known_error": "For insulators' own interstitials we have compared only four barriers with measurements, and plain r²SCAN was 0.2 to 0.4 eV too low for F in three fluorites, and 0.06 for Ag in AgBr; the highest of those barriers is about 1.0 eV."}, "notes": ["The barrier is the least energy, above the lowest form of one isolated interstitial, at which the hops that were found join into one network in three directions. The energy to make the interstitial, its binding to other defects, and zero-point motion are left out.", "The supercell has 80 atoms and repeats every 11.7 Å, with the crystal's lattice held. The interstitial is made by adding Ba²⁺, against a uniform background charge, so no polaron goes with it.", "The potential's own values, the hops' lengths and the size corrections come from structures that the learned potential PET-MAD relaxed and DFT didn't. The potential was trained on r²SCAN, and has no notion of charge.", "Each energy has its own size correction, for the strain between the defect and its periodic copies, which the potential finds in a cell of 320 atoms.", "Fixed settings of the search for hops, unless a run says otherwise: BFGS relaxes the defect's forms to 0.015 eV/Å or for 150 steps, whichever comes first. A band starts with 5 to 9 images between its ends, and has springs of 1 eV/Å² and the improved tangent. FIRE moves it to 0.3 eV/Å or for 25 steps, and then, with its top image climbing and looser limits for the others, to 0.04 eV/Å or for 80 steps. A band that passes a resting place is split there. A top image that hasn't settled is then moved on its own, by BFGS. A hop is given up if its ends relax to other places, if over 0.12 eV/Å is left on its top image, or if an atom jumps over 2.2 Å between images. In a larger cell BFGS relaxes each form and saddle to 0.01 eV/Å or for 110 steps, with a saddle kept from moving along its band. Any band still running 120 minutes into the search is stopped, and so is any relaxation at 180 minutes.", "Fixed settings of DFT's correction of a hop: it takes up to 10 quasi-Newton steps, which start from the potential's force constants and move no atom over 0.2 Å. They end once the next is predicted to change the energy by under 0.02 eV, or 0.06 after the last that is allowed, and that change is added. A saddle whose first forces reach 0.15 eV/Å (rms) is also tested by a step off it.", "The values leave out spin–orbit coupling.", "The remaining notes are on the crystal's structure and ground state.", "The gap of an oxide of Zn, Cd, In or tetravalent Sn in r²SCAN is often half the real one."], "caution": "Some of these results are doubtful; see the notes after them.", "structure": {"cell": {"a": 4.131}, "sites": [["Ba", "1a", 0, 0, 0], ["Sn", "1b", 0.5, 0.5, 0.5], ["O", "3c", 0, 0.5, 0.5]], "relaxed_in": "r²SCAN", "starting_structure": "a measured one from the Crystallography Open Database"}, "values": {"barrier_in_all_three_directions_eV": 1.77, "hops_calculated_in_DFT": [{"between": "two like forms of the interstitial", "only_turns_in_place": true, "atoms_move_by_Å": [1.9, 1.9], "saddle_above_the_lowest_form_eV": 1.77}], "neighbours_of_the_ion_that_moves_farthest": {"at_the_limiting_saddle": "3 O at 2.21 to 2.52 Å, 3 more O at 2.67 to 2.82 Å and 2 Sn at 2.84 to 3.05 Å", "nearest_other_atom_there": "Ba at 2.66 Å", "nearest_O_there_had_they_not_moved": "1.71 to 2.40 Å"}, "size_correction_in_the_barrier_eV": -0.25, "by_the_learned_potential_alone": {"barrier_in_all_three_directions_eV": 1.77, "energies_along_the_limiting_hop_without_size_correction_eV": [0.0, 0.5, 1.38, 2.02, 1.36, 0.46, 0.01], "limiting_hop_bows_by_Å": 0.4}}, "ground_state": {"method": "r²SCAN", "program": "dft", "energy_above_hull_meV_per_atom": 0, "magnetic_order": "none"}, "notes_on_the_results": {"notes": ["As the potential relaxes it, without DFT, the interstitial is a pair of Ba atoms 2.69 Å apart, in place of one on a site of Ba.", "For the interstitial, DFT's energy is that of a structure which the potential relaxed and DFT didn't, since DFT's forces on it were already small. The path also needs 1 other kind of hop, with a lower saddle, which this calculation left to the potential.", "On the potential's interstitial and saddle, r²SCAN found forces of 0.05 eV/Å (rms). Relaxing the saddle in r²SCAN moved atoms by up to 0.05 Å. That took 1 step for the saddle.", "The easiest path, which crosses the crystal along ⟨100⟩, or along a like direction in a separate row, takes 0.69 eV, by a calculation that rests partly on structures which only the potential relaxed.", "In the supercell the potential has 0.68 eV for the saddle that limits its own easiest path, and on the same structures, with no atom moved, a second potential, PET-OMat, has 0.68 eV.", "The search follows a limited number of forms and hops, and can miss a lower path. Of 3 candidate hops, 2 were followed to a saddle."]}, "run_times": {"this_property": ["The learned potential PET-MAD, relaxations and nudged elastic bands for an interstitial's hops (81 atoms, at least 2 paths, minima and saddles relaxed again with 321 atoms): 5.9 min on 16 vCPUs (AMD EPYC).", "The learned potential PET-MAD, finite-difference Hessian to precondition DFT's steps, 2 runs (81 atoms): 73 to 91 s each on 4 vCPUs (AMD EPYC).", "r²SCAN single point, 3 runs (81 atoms, 1 k-point, charged cell): 52 to 71 s each on 4 vCPUs, summing to 3.0 min.", "Together these used 1.9 vCPU-hours."]}}